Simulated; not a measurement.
{"formula": "LaTa3O9", "space_group": "C2/m", "property": "point defect", "of": {"defect": "O vacancy", "site": ["O", "4i", 0.3248, 0, 0.0004]}, "method": {"name": "r²SCAN supercell at one k-point, searched from several starting structures in PBEsol, corrected for its size, and set against HSE06's band edges", "program": "VASP 6.6.1, with our DFT code for the band edges and the permittivity, and pydefect 0.10.1 for the correction", "known_error": "Seven anion vacancies' levels were 0.6 eV from measured ones on average; formation energies were 0.5 eV off for Schottky and Frenkel pairs, nearly all in halides, and a like calculation of neutral oxygen vacancies was 0.8 eV off."}, "notes": ["In such a compound of Ta, HSE06's gap may be too wide as well as too narrow, and the levels' depths err with it. The edges' error also passes into the formation energies of charged states, and of those with a shallow or localised carrier.", "The remaining notes are on the crystal's structure and ground state.", "The gap in r²SCAN is typically 20 to 30% too narrow, by our tests."], "caution": "Some of these results are doubtful; see the notes after them.", "structure": {"cell": {"a": 16.651, "b": 5.541, "c": 9.689, "beta": 125.02}, "sites": [["La", "4i", 0.1681, 0, 0.0008], ["Ta", "4i", 0.0846, 0, 0.2518], ["Ta", "4i", 0.2473, 0, 0.734], ["Ta", "4i", 0.424, 0, 0.26], ["O", "2a", 0, 0, 0], ["O", "2d", 0, 0.5, 0.5], ["O", "4i", 0.1656, 0, 0.4963], ["O", "4i", 0.3248, 0, 0.0004], ["O", "8j", 0.0091, 0.2406, 0.7673], ["O", "8j", 0.165, 0.2412, 0.233], ["O", "8j", 0.1734, 0.2495, 0.7703]], "relaxed_in": "r²SCAN", "starting_structure": "a calculated one from the Materials Project"}, "values": {"host_band_gap_eV": 3.79, "stable_charges": [2, 1, 0], "further_charges_may_be_stable": true, "transition_levels": [{"charges": "+2/+1", "above_valence_band_eV": 3.79, "below_conduction_band_eV": 0.0, "kind": "shallow donor"}, {"charges": "+1/0", "above_valence_band_eV": 3.79, "below_conduction_band_eV": 0.0, "kind": "shallow donor"}], "formation_energy_with_fermi_level_at_valence_band_top_eV": {"+2": -6.56, "+1": -2.77, "0": 1.02}, "formation_energy_with_fermi_level_in_mid_gap_eV": -2.77, "growth_for_these_energies": {"favours_the_defect": "most", "chemical_potentials_from_elements_at_0_K_eV": {"O": -4.37}, "in_equilibrium_with": ["the phases into which the crystal would decompose, in its place", "elemental Ta", "solid LaTa₇O₁₉ from the Materials Project", "solid LaTaO₄ from the Materials Project"]}, "opposite_growth": {"chemical_potentials_from_elements_at_0_K_eV": {"O": -1.1}, "in_equilibrium_with": ["the phases into which the crystal would decompose, in its place", "O₂ gas at 1000 K and 1 bar"], "adds_to_formation_energy_eV": 3.27}}, "ground_state": {"method": "r²SCAN", "program": "our DFT code", "energy_above_hull_meV_per_atom": 16, "magnetic_order": "none"}, "notes_on_the_results": {"notes": ["Charges from +2 to 0 were calculated, in a supercell of 78 atoms whose images lie 9.7 Å apart. There, at one mean-value k-point, away from Γ, VASP relaxed eight defect structures with PBEsol, and then, with r²SCAN, the best at each charge that the defect held. A relaxation stops, often at its first step in the second functional, once it is predicted to gain under 4 meV more in the first or 8 meV in the second, and that gain is counted. One that runs out of steps may have up to 50 meV left. The size correction (after Kumagai and Oba) uses a static permittivity of 58 to 131 by axis. Of three sites it is on the one that is lowest at a charge of +2, by 1.15 and 1.42 eV in PBEsol. Its other charges were started only there, and on another site its levels may differ. Of the seven sites that O has, only three were calculated.", "Aligned by the mean electrostatic potential, HSE06's valence-band top lies 0.70 eV below r²SCAN's, and its conduction-band bottom 0.26 eV above r²SCAN's, whose gap is 2.83 eV with the supercell's settings. These values leave out spin–orbit coupling, which narrows the ground state's gap by 0.05 eV. Unless it is said below, a deep level stays put while those edges move, so its depth changes by that edge's shift.", "The level (+2/+1) is shallow: no deeper state of its electron was found by a search that began in PBEsol, and a hydrogen-like model with a calculated band mass of 0.51 free-electron masses binds it by under 0.01 eV. The level (+1/0) is shallow: no deeper state of its electron was found by a search that began in PBEsol, and a hydrogen-like model with a calculated band mass of 0.51 free-electron masses binds it by under 0.01 eV.", "At a charge of +2, its 2 nearest Ta (at first 2.07 to 2.12 Å away) move about 0.15 Å outwards.", "These energies put the crystal 8 meV per atom above its competing phases of other formulas, which is within the functional's error, so it is taken as level with them, which narrows the chemical potentials' range or fixes them.", "No run was made at a negative charge, since the search stops where PBEsol shows no level of the defect's own for more electrons, so such a state isn't ruled out.", "O₂ is taken as no richer than at 1000 K and 1 bar, and all else is at 0 K. With the Fermi level less than 3.28 eV above the valence-band top its energy is below zero, so it would form until it had pushed the Fermi level back.", "The remaining notes are on the crystal's structure and ground state.", "The crystal lies 16 meV per atom above another structure of this formula, one built by analogy with a form of PrTa₃O₉, in space group P2_1/m.", "Another structure of this formula, a measured one (COD 1540895) in space group Pnma, lies 12 meV per atom below the crystal."]}, "run_times": {"this_property": ["Our DFT code, r²SCAN single point (26 atoms, 36 k-points): 16 s on 4 vCPUs (AMD EPYC).", "Our DFT code, HSE06 single point with band energies (26 atoms, 36 k-points, bands at 4 k-points): 4.8 min on 16 vCPUs (AMD EPYC).", "Our DFT code, r²SCAN single point with band energies (26 atoms, 72 k-points, bands at 4 k-points): 10 s on 16 vCPUs (AMD EPYC).", "Our DFT code, r²SCAN DFPT Γ-point phonons, permittivity and Born charges with their ground state (26 atoms, 36 k-points, further k-points of its own for the field's response): 1.9 min on 16 vCPUs (AMD EPYC).", "Our DFT code, r²SCAN DFPT Γ-point phonons with their ground state (26 atoms, 108 k-points): 2.4 min on 16 vCPUs (AMD EPYC).", "pydefect, finite-size charge corrections, 7 runs: 2 to 5 s each on 4 vCPUs, summing to 28 s.", "Its runs, timed or not, include those on the perfect crystal, and any on an element, but not those behind its hull of competing phases."]}}